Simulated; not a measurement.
{"formula": "CsKCeBr6", "space_group": "P-31c", "property": "refractive index and optical absorption", "method": {"name": "r²SCAN+rVV10 by independent particles, moved to HSE06's gap, without excitons, local fields, phonons or spin–orbit coupling", "program": "dft", "known_error": "In our tests on 54 crystals with direct gaps over 1.2 eV, it missed the refractive index measured below the gap by 3% on average, while Abbe numbers were about a quarter too high, and absorption near the edge was often only half the measured."}, "notes": ["r²SCAN+rVV10 misplaces the f levels of Ce, so the transitions from or to them are unreliable.", "The onsets share the error of HSE06's gap. In our three tests on gaps that end in an empty f level, HSE06 without spin–orbit coupling lay 0 to 1.1 eV above the measured optical gap.", "Coordinates of k are in the reciprocal axes of the conventional cell.", "The remaining notes are on the crystal's structure and ground state.", "r²SCAN leaves the 4f electron of trivalent Ce at the Fermi level, which can make an insulator a metal. A partly filled 4f shell has several states in r²SCAN, and a calculation can end in one that is up to 0.1 eV per atom above the lowest.", "The gap of a halide in r²SCAN+rVV10 is typically 25 to 35% too narrow, by our tests."], "caution": "Some of these results are doubtful; see the notes after them.", "structure": {"cell": {"a": 8.142, "c": 13.403}, "sites": [["Cs", "2b", 0, 0, 0], ["K", "2c", "1/3", "2/3", 0.25], ["Ce", "2d", "2/3", "1/3", 0.25], ["Br", "12i", 0.0438, 0.3998, 0.6294]], "relaxed_in": "r²SCAN+rVV10", "starting_structure": "a calculated one from the Alexandria database"}, "values": {"refractive_index_at_long_wavelengths": 1.75, "electronic_permittivity": 3.07, "refractive_index_at_589_nm": 1.85, "birefringence_at_long_wavelengths": 0.0, "birefringence_at_589_nm": 0.004, "abbe_number": null, "onset_of_direct_absorption_at_1_per_μm_eV": 2.85, "onset_above_band_gap_eV": 0.18, "onset_of_direct_absorption_at_10_per_μm_eV": 2.89, "direct_absorption_at_589_nm_per_μm": 0, "efficiency_of_an_ideal_solar_cell_0.5_μm_thick_by_direct_absorption_percent": 6.1}, "ground_state": {"method": "r²SCAN+rVV10", "program": "dft", "energy_above_hull_meV_per_atom": 70, "magnetic_order": "none"}, "notes_on_the_results": {"notes": ["Every transition is moved up by 1.20 eV, which makes the least direct gap 2.70 eV, as in HSE06. The band gap in HSE06 is 2.67 eV, and without phonons nothing is absorbed between the two.", "The transition across r²SCAN+rVV10's least direct gap, at a point near k = (0.6, −0.27, 0.33), is forbidden or nearly so: its Kane energy 2|p|²/m is under 0.01 eV. The first transition at that point whose mean Kane energy is 1 eV or more lies 2.11 eV higher.", "The polarisations' onsets lie close together: their spread, from where one reaches 1 per μm to where all do, is 0.01 eV.", "Up to 10 eV, the mean ε₂, smoothed by 0.1 eV, has peaks of 2.2 at 3.1 eV, 4.0 at 4.8 eV, 4.1 at 6.9 eV and 3.8 at 9.0 eV.", "The mean index rises by 0.1302 from 656 to 486 nm, for an Abbe number of 6.5, which doesn't count, since the crystal absorbs at or near those wavelengths.", "Sunlight (AM1.5G) offers 4.3 mA/cm² above the band gap of 2.67 eV, of which a film 500 nm thick on a mirror, with no reflection at its front, absorbs 2.8. With only the radiative loss of a perfect absorber with that gap, a film's efficiency would be 6.1%.", "Spin–orbit coupling, which is left out, narrows the band gap by 0.10 eV, and may move the onsets by as much.", "The remaining notes are on the crystal's structure and ground state.", "Its Ce comes out tetravalent, with no moment, which is doubtful in a compound without N, O, F or Cl: in our tests Ce was trivalent in all 30 such compounds that had a gap and a measured structure, though most of their formulas ask for that. So the real crystal, if it exists, may have moments on Ce, and then a narrower gap or none, whatever the method's usual error."]}, "run_times": {"this_property": ["HSE06 single point with band energies (18 atoms, 32 k-points, bands at 1 k-point): 2.7 min on 32 vCPUs (Intel Xeon).", "r²SCAN+rVV10 single point with independent-particle optics (18 atoms, 24 k-points, 223 bands, k·p interpolation between the k-points): 2.3 min on 4 vCPUs (Intel Xeon).", "r²SCAN+rVV10 single point with independent-particle optics (18 atoms, 24 k-points, 1 k-point for the optics, 65 empty bands): 1.8 min on 4 vCPUs (Intel Xeon).", "Together these used 1.7 vCPU-hours."]}}